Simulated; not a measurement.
{"formula": "Mn3AuN", "space_group": "Pm-3m", "property": "magnetic moments under pressure", "method": {"name": "r²SCAN, from cells of slightly less and more volume with the shape and atoms relaxed, at 0 K", "program": "dft", "known_error": "In our tests of r²SCAN on three strongly magnetic metals, the net moment's fall with pressure was within 12% of the measured one in two of them, but three times too small in YFe₂, and in 29 crystals whose d ln m/d ln V was 1 or more, another meta-GGA found no magnetic order in half, and typically differed by a factor of two in the rest."}, "notes": ["r²SCAN can give V, Cr or Mn moments that are too large, or that the real metal lacks, and may then make it far too soft. In one test, on ten metals in which a third or more of the atoms were of those elements and had at least 1 μB, three bulk moduli were 24 to 43% below the measured ones, and the rest within 18%.", "The values leave out spin–orbit coupling.", "The remaining notes are on the crystal's structure and ground state.", "r²SCAN can give a metal moments that are too large, or that the real one lacks, and can choose the wrong order.", "r²SCAN's large moments on Mn made several metals' volumes over 5% too large in our tests."], "caution": "The crystal's structure or ground state is in some doubt; see the notes after the results.", "structure": {"cell": {"a": 4.017}, "sites": [["Mn", "3c", 0, 0.5, 0.5], ["Au", "1a", 0, 0, 0], ["N", "1b", 0.5, 0.5, 0.5]], "relaxed_in": "r²SCAN", "starting_structure": "a calculated one from the Materials Cloud three-dimensional crystals database, as copied in the data set Massive Atomic Diversity"}, "values": {"log_moment_slope_with_log_volume": 0.56, "hydrostatic_bulk_modulus_GPa": 148}, "ground_state": {"method": "r²SCAN", "program": "dft", "energy_above_hull_meV_per_atom": 0, "magnetic_order": "ferromagnetic", "kind_of_order_is_decided_in_this_method": false}, "notes_on_the_results": {"notes": ["With 2% less and more volume (steps of 0.02 in ln V), and the shape and atoms relaxed, in the same magnetic order, the pressure changes by +3.03 and −2.90 GPa, which is a bulk modulus of 148 GPa.", "The integral of the spin density's size, which is 2.39 μB per atom, changes by −1.21% when squeezed and by +1.05% when stretched, so d ln m/d ln V is 0.56. The net moment changes by −0.104 and +0.079 μB per formula unit.", "The remaining notes are on the crystal's structure and ground state.", "The magnetic order is undecided, since the lowest states are too close to rank with confidence."]}, "run_times": {"this_property": ["r²SCAN relaxation in a fixed cell, 3 runs (5 atoms, 1,372 k-points, spin-polarised, 1 step): 29 to 31 s each on 4 vCPUs (Intel Xeon), summing to 91 s."]}}